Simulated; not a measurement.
{"subject": "A step of wet etching: the Ga–P bond of Ga(OH)₂(H₂O)–PH₂, attacked in water by HF, with no further water molecules", "context": "The cluster is a free molecule that stands for one site of GaP, with no lattice to hold it. A metal starts with at most four neighbours here, fewer than it has in many solids, and so may react far more easily than its film. Its levels include its uptake of water, which is taken to be fast, so they aren't like for like with a nonmetal's. It can take up only the case's own few waters, which it shares with any second metal, so it may still have too few. The etchant is met in dilute HF. Clusters and etchants are crossed systematically, so this needn't be a workable etch, and one step's rate isn't a film's etch rate.", "cluster_smiles": "[OH][Ga:1]([OH])(<-[OH2])[PH2:2]", "etchant_smiles": "[FH:3]", "numbered_atoms": "1 is the centre, 2 leaves it, and 3 or an atom like it attacks. Protons on N, O, S and halogens are free to move, so the names are of the starting forms.", "total_charge": 0, "method": {"search": "A learned potential (OrbMol-v2), with a correction for the solvent that we fitted to DFT, searched at random for the complexes, intermediates and saddles, with protons passing directly or by way of the other molecules. It kept only paths on which the named etchant breaks the named bond, though a water may bind the centre too, and which leave the cluster's other bonds whole. So an attack by another of the molecules, on another bond or on a capping group may be faster. Most of that search ran on a quicker network that we taught to copy the potential, which then refined the lowest. A second search tried more of the waters on each metal, and other ways of sharing them and their protons, at the minima and saddles of the likelier paths, and a third did so again at those that then seemed to decide the barrier. DFT converged those that seemed clearly lower, and ωB97M-V chose among them. B3LYP-D4 binds each of a metal's ligands about 10 kJ/mol more weakly than ωB97M-V. That, and its liking for H₃O⁺, were then allowed for in choosing those forms, the paths and the side wells. All structures are closed shells, so no path by way of radicals, or of the solid's own electrons and holes, was searched.", "structures_and_vibrations": "B3LYP-D4 in PySCF, in a C-PCM continuum of water with SMD's radii (but at least 2 Å for metals), then converged the lowest candidates, followed each saddle downhill to both its ends by relaxations in short steps, and gave the vibrations, by differences of its forces. Its basis is def2-SVP on H to F, and def2-TZVP on heavier atoms without the main groups' f functions, with diffuse functions on N, chalcogens and halogens. Every structure, vibration and energy here is from DFT or beyond. ", "energies": "Final energies are single points by PySCF, in the def2-TZVPD basis with density fitting, in SMD's continuum of water at 25 °C, with SMD18's radii for Br and I and at least 2 Å for each metal. Elements past Kr have def2's scalar-relativistic core potentials, and there is no other relativity, no spin–orbit coupling and no counterpoise correction. The second continuum is C-PCM, with 1.2 times the van der Waals radii (1.32 Å for H, and at least 2.4 Å for metals) and no surface tensions. The values in a vacuum are on the same structures. There most ions with two or more negative charges don't bind their last electrons, which only the basis holds in. CCSD(T) is a composite estimate of its basis limit in a vacuum, with ωB97M-V's solvation energy added: Hartree–Fock in quadruple zeta, MP2's correlation extrapolated from triple and quadruple zeta (both by PySCF), and Psi4's DLPNO-CCSD(T) less its local MP2 in triple zeta, with its normal cut-offs, but for a tight one on pairs and looser ones on triples. The bases are jun-cc-pV(n+d)Z for H, B to F and Al to Cl, cc-pwCVnZ for the d block, and aug-cc-pwCVnZ less its highest diffuse shell for the heavier p block, with core potentials from Cu on. The d block's outer cores and the heavier p block's d shells are correlated, and other cores are frozen. On 14 small reactions of ours, the local approximation was 0.014 eV (0.6% of their mean size) from canonical CCSD(T) on average, and at most 0.04 eV (3%), and bound every complex a little too weakly.", "charges_and_bond_orders": "Charges, Wiberg's bond orders (both in intrinsic atomic orbitals) and frontier levels are ωB97M-V's in SMD. Atoms are numbered by their lines in that point's own structure, and angles are in degrees.", "free_energies": "A free energy adds to each method's energy the zero-point and thermal terms of a rigid rotor and harmonic oscillator, with Grimme's free-rotor entropy for soft modes, at 1 mol/L. Each state is the lowest arrangement that was found for it, with no symmetry number or entropy of conformers, so values are for one bond. Changes of conformer and of hydrogen bonds, the moves of protons away from an intermediate's centre or within the reactants' and products' complexes, and a metal's uptake of water are all taken to be fast.", "barriers_and_rates": "The barrier is the largest rise in free energy along the path, from the separate reactants, their complex, or any intermediate that is reached before that rise's top. B3LYP-D4, with estimated thermal terms, judges which minima off the path are so reached. But where such a minimum seemed deep enough to raise the barrier, and its way in lay within about 30 kJ/mol of that top, ωB97M-V at 25 °C settles it for all methods. Every method's barrier is along the path that is lowest by ωB97M-V, which needn't be its own lowest. Rates are Eyring's, with no tunnelling or recrossing. The continuum is that of pure water at 25 °C at every temperature, which is a rough stand-in for a hot or concentrated bath, and its own entropy is counted in the energy. Bringing molecules together costs a gas's entropy here, so a barrier from the separate reactants probably grows too fast with temperature, by roughly 15 kJ/mol in 100 K, and these rates give no reliable activation energy."}, "known_errors": "These calculations missed their check against measurements, in every method. On 31 measured rates of molecules in water, ωB97M-V's barriers are 13 kJ/mol (17%) off on average, which is over a hundredfold in rate. It orders 49 of 53 clearly different pairs of molecules' rates rightly, but its differences are about as far off as the measured ones are large. Against 19 etch rates of Si, Ge and their compounds, each taken as one site's barrier, it's 27 kJ/mol (30%) off, and orders only 16 of 21 clear pairs rightly, so it doesn't predict selectivities. Its 22 activation energies are 30 kJ/mol (51%) too low on average. No molecule tested an oxidation, fluoride's attack on Si, or any bond of Si or Ge but Si–O, and nothing tested HfO₂, ZrO₂, a low-k film or any III–V compound but AlN. For metals, ωB97M-V's barriers are 15 kJ/mol (29%) too low on average for eight exchanges on dissolved Al and Ga. Against nine etch rates of metals' oxides they are 44 (54%) too low, and order only 8 of 14 clear pairs rightly. In our own tests, three new searches in place of the one, with an earlier and less thorough way of following them up, moved 102 barriers by 4 kJ/mol (6%) on average, 13 of them by over 10, and by at most 26. Converging and vibrating the structures again in a triple-zeta basis on every atom moved 21 smaller cases' barriers by 1.2 kJ/mol (1.4%) on average, and by at most 4. The forces leave out the grid's response. Adding it, on a finer grid, moved 34 structures' free energies by 0.3 kJ/mol on average (0.4% of a typical barrier), and by at most 3.", "separate_reactants": {"about": "The zero of every level is the cluster alone at 1 mol/L, and the etchant together with its waters at 1 mol/L, each in the continuum. Its metal has taken up no more water there, so the other levels include any that it then binds.", "cluster": {"centre": "Ga2", "centre's_charge": 1.12, "centre's_neighbours": [{"atoms": "Ga2–P5", "group": "PH₂, which leaves", "length_ang": 2.334, "bond_order": 0.93, "charge": -0.23}, {"atoms": "Ga2–O1", "group": "OH", "length_ang": 1.851, "bond_order": 0.69, "charge": -0.94, "hydrogen_bonds_accepted": 0, "angle_from_the_leaving_atom": 122}, {"atoms": "Ga2–O3", "group": "OH", "length_ang": 1.849, "bond_order": 0.69, "charge": -0.94, "hydrogen_bonds_accepted": 0, "angle_from_the_leaving_atom": 123}, {"atoms": "Ga2–O4", "group": "OH₂", "length_ang": 2.085, "bond_order": 0.33, "charge": -0.68, "hydrogen_bonds_accepted": 0, "angle_from_the_leaving_atom": 106}], "highest_filled_eV": -9.185, "lowest_empty_eV": 0.52}, "etchant_with_its_waters": {"molecules": "HF", "highest_filled_eV": -14.328}}, "mechanism": "binding first: the metal takes a new group, beside its waters or in place of one, and the bond breaks afterwards", "lowest_path_found": [{"point": "the reactants' complex", "molecules": "GaH₇PO₃⁺ + F⁻", "free_energy_at_25_C_kJ_per_mol": {"ωB97M-V": -11.8, "PBE0-D3(BJ)": -19.1, "r²SCAN-D4": -23.3, "LC-ωPBE-D3(BJ)": -14.3, "CCSD(T)": -1.8, "ωB97M-V in C-PCM": -11.6}, "energy_without_thermal_terms_by_ωB97M-V_kJ_per_mol": -53.9, "centre": "Ga2", "centre's_charge": 1.15, "centre's_neighbours": [{"atoms": "Ga2–P5", "group": "PH₂, which leaves", "length_ang": 2.319, "bond_order": 0.98, "charge": -0.2}, {"atoms": "Ga2–O1", "group": "OH₂", "length_ang": 1.985, "bond_order": 0.43, "charge": -0.72, "hydrogen_bonds_accepted": 0, "angle_from_the_leaving_atom": 117}, {"atoms": "Ga2–O3", "group": "OH", "length_ang": 1.835, "bond_order": 0.72, "charge": -0.93, "hydrogen_bonds_accepted": 0, "angle_from_the_leaving_atom": 126}, {"atoms": "Ga2–O4", "group": "OH₂", "length_ang": 1.994, "bond_order": 0.42, "charge": -0.72, "hydrogen_bonds_accepted": 0, "angle_from_the_leaving_atom": 112}]}, {"point": "saddle 1", "what": "Between the two ends of its descents, Ga2–F6 forms and H13 moves from F6 to O1.", "unstable_mode_per_cm": "176i", "that_mode_mostly_changes": ["F6–H13", "Ga2–F6"], "free_energy_at_25_C_kJ_per_mol": {"ωB97M-V": 18.0, "PBE0-D3(BJ)": 17.1, "r²SCAN-D4": 9.0, "LC-ωPBE-D3(BJ)": 18.7, "CCSD(T)": 31.4, "ωB97M-V in C-PCM": 18.4}, "energy_without_thermal_terms_by_ωB97M-V_kJ_per_mol": -20.8, "centre": "Ga2", "centre's_charge": 1.12, "centre's_neighbours": [{"atoms": "Ga2–P5", "group": "PH₂, which leaves", "length_ang": 2.32, "bond_order": 0.96, "charge": -0.2}, {"atoms": "Ga2–O1", "group": "OH₂", "length_ang": 1.983, "bond_order": 0.42, "charge": -0.75, "hydrogen_bonds_accepted": 0, "angle_from_the_leaving_atom": 118}, {"atoms": "Ga2–O3", "group": "OH", "length_ang": 1.838, "bond_order": 0.71, "charge": -0.93, "hydrogen_bonds_accepted": 0, "angle_from_the_leaving_atom": 133}, {"atoms": "Ga2–O4", "group": "OH₂", "length_ang": 2.061, "bond_order": 0.36, "charge": -0.68, "hydrogen_bonds_accepted": 0, "angle_from_the_leaving_atom": 104}, {"atoms": "Ga2–F6", "group": "F", "length_ang": 2.517, "bond_order": 0.16, "charge": -0.71, "hydrogen_bonds_accepted": 1, "angle_from_the_leaving_atom": 91}], "other_changing_bonds": [{"atoms": "O1–H13", "length_ang": 1.081, "bond_order": 0.56}, {"atoms": "F6–H13", "length_ang": 1.324, "bond_order": 0.26}]}, {"point": "intermediate 1", "what": "an intermediate with the bond whole, and a new group other than water on the metal", "molecules": "GaH₅PO₂F + H₂O", "free_energy_at_25_C_kJ_per_mol": {"ωB97M-V": -39.0, "PBE0-D3(BJ)": -42.5, "r²SCAN-D4": -46.6, "LC-ωPBE-D3(BJ)": -37.9, "CCSD(T)": -31.8, "ωB97M-V in C-PCM": -44.7}, "energy_without_thermal_terms_by_ωB97M-V_kJ_per_mol": -85.0, "centre": "Ga2", "centre's_charge": 1.16, "centre's_neighbours": [{"atoms": "Ga2–P5", "group": "PH₂, which leaves", "length_ang": 2.324, "bond_order": 0.96, "charge": -0.21}, {"atoms": "Ga2–O1", "group": "OH", "length_ang": 1.863, "bond_order": 0.65, "charge": -0.9, "hydrogen_bonds_accepted": 1, "angle_from_the_leaving_atom": 124}, {"atoms": "Ga2–O3", "group": "OH₂", "length_ang": 2.018, "bond_order": 0.39, "charge": -0.7, "hydrogen_bonds_accepted": 0, "angle_from_the_leaving_atom": 114}, {"atoms": "Ga2–F6", "group": "F", "length_ang": 1.837, "bond_order": 0.56, "charge": -0.65, "hydrogen_bonds_accepted": 0, "angle_from_the_leaving_atom": 116}]}, {"point": "saddle 2", "what": "Between the two ends of its descents, H8 moves from O3 to O4 and H10 moves from O4 to P5.", "unstable_mode_per_cm": "1252i", "that_mode_mostly_changes": ["O4–H10", "P5–H10"], "free_energy_at_25_C_kJ_per_mol": {"ωB97M-V": 41.9, "PBE0-D3(BJ)": 25.5, "r²SCAN-D4": 16.4, "LC-ωPBE-D3(BJ)": 27.9, "CCSD(T)": 50.9, "ωB97M-V in C-PCM": 37.5}, "energy_without_thermal_terms_by_ωB97M-V_kJ_per_mol": 9.1, "centre": "Ga2", "centre's_charge": 1.21, "centre's_neighbours": [{"atoms": "Ga2–P5", "group": "PH₃, which leaves", "length_ang": 2.365, "bond_order": 0.77, "charge": -0.03}, {"atoms": "Ga2–O1", "group": "OH", "length_ang": 1.845, "bond_order": 0.69, "charge": -0.94, "hydrogen_bonds_accepted": 0, "angle_from_the_leaving_atom": 121}, {"atoms": "Ga2–O3", "group": "OH", "length_ang": 1.886, "bond_order": 0.6, "charge": -0.89, "hydrogen_bonds_accepted": 1, "angle_from_the_leaving_atom": 99}, {"atoms": "Ga2–F6", "group": "F", "length_ang": 1.843, "bond_order": 0.55, "charge": -0.65, "hydrogen_bonds_accepted": 0, "angle_from_the_leaving_atom": 111}], "other_changing_bonds": [{"atoms": "O4–H8", "length_ang": 1.026, "bond_order": 0.67}, {"atoms": "O4–H10", "length_ang": 1.273, "bond_order": 0.37}, {"atoms": "P5–H10", "length_ang": 1.68, "bond_order": 0.55}]}, {"point": "intermediate 2", "what": "an intermediate with the bond whole, and a new group other than water on the metal", "molecules": "GaH₅PO₂F + H₂O", "free_energy_at_25_C_kJ_per_mol": {"ωB97M-V": -21.8, "PBE0-D3(BJ)": -24.4, "r²SCAN-D4": -30.8, "LC-ωPBE-D3(BJ)": -35.2, "CCSD(T)": -18.6, "ωB97M-V in C-PCM": -24.4}, "energy_without_thermal_terms_by_ωB97M-V_kJ_per_mol": -54.9, "centre": "Ga2", "centre's_charge": 1.27, "centre's_neighbours": [{"atoms": "Ga2–P5", "group": "PH₃, which leaves", "length_ang": 2.421, "bond_order": 0.65, "charge": 0.3}, {"atoms": "Ga2–O3", "group": "OH", "length_ang": 1.843, "bond_order": 0.67, "charge": -0.89, "hydrogen_bonds_accepted": 1, "angle_from_the_leaving_atom": 108}, {"atoms": "Ga2–O4", "group": "OH", "length_ang": 1.833, "bond_order": 0.71, "charge": -0.93, "hydrogen_bonds_accepted": 0, "angle_from_the_leaving_atom": 112}, {"atoms": "Ga2–F6", "group": "F", "length_ang": 1.831, "bond_order": 0.55, "charge": -0.65, "hydrogen_bonds_accepted": 0, "angle_from_the_leaving_atom": 101}]}, {"point": "saddle 3", "what": "Between the two ends of its descents, Ga2–P5 breaks.", "unstable_mode_per_cm": "41i", "that_mode_mostly_changes": ["Ga2–P5"], "free_energy_at_25_C_kJ_per_mol": {"ωB97M-V": -32.6, "PBE0-D3(BJ)": -22.6, "r²SCAN-D4": -33.5, "LC-ωPBE-D3(BJ)": -31.6, "CCSD(T)": -26.9, "ωB97M-V in C-PCM": -32.5}, "energy_without_thermal_terms_by_ωB97M-V_kJ_per_mol": -58.2, "note": "By ωB97M-V, with the thermal terms, it lies under a neighbouring minimum, and so is no barrier from that side.", "centre": "Ga2", "centre's_charge": 1.43, "centre's_neighbours": [{"atoms": "Ga2–P5", "group": "PH₃, which leaves", "length_ang": 3.748, "bond_order": 0.05, "charge": 0.05}, {"atoms": "Ga2–O1", "group": "OH", "length_ang": 1.82, "bond_order": 0.72, "charge": -0.93, "hydrogen_bonds_accepted": 0, "angle_from_the_leaving_atom": 72}, {"atoms": "Ga2–O3", "group": "OH₂", "length_ang": 1.997, "bond_order": 0.39, "charge": -0.67, "hydrogen_bonds_accepted": 0, "angle_from_the_leaving_atom": 170}, {"atoms": "Ga2–O4", "group": "OH", "length_ang": 1.823, "bond_order": 0.71, "charge": -0.93, "hydrogen_bonds_accepted": 0, "angle_from_the_leaving_atom": 73}, {"atoms": "Ga2–F6", "group": "F", "length_ang": 1.818, "bond_order": 0.57, "charge": -0.64, "hydrogen_bonds_accepted": 0, "angle_from_the_leaving_atom": 90}]}, {"point": "the products' complex", "molecules": "GaH₄O₃F + H₃P", "free_energy_at_25_C_kJ_per_mol": {"ωB97M-V": -37.8, "PBE0-D3(BJ)": -32.8, "r²SCAN-D4": -41.3, "LC-ωPBE-D3(BJ)": -40.4, "CCSD(T)": -33.7, "ωB97M-V in C-PCM": -38.2}, "energy_without_thermal_terms_by_ωB97M-V_kJ_per_mol": -63.9, "centre": "Ga2", "centre's_charge": 1.45, "centre's_neighbours": [{"atoms": "Ga2–P5", "group": "PH₃, which leaves", "length_ang": 4.18, "bond_order": 0, "charge": 0.07}, {"atoms": "Ga2–O1", "group": "OH", "length_ang": 1.82, "bond_order": 0.73, "charge": -0.93, "hydrogen_bonds_accepted": 0}, {"atoms": "Ga2–O3", "group": "OH₂", "length_ang": 1.99, "bond_order": 0.39, "charge": -0.68, "hydrogen_bonds_accepted": 0}, {"atoms": "Ga2–O4", "group": "OH", "length_ang": 1.821, "bond_order": 0.72, "charge": -0.93, "hydrogen_bonds_accepted": 0}, {"atoms": "Ga2–F6", "group": "F", "length_ang": 1.821, "bond_order": 0.57, "charge": -0.64, "hydrogen_bonds_accepted": 0}], "imaginary_modes_counted_as_real_per_cm": ["4i"]}], "barrier": {"at_25_C_kJ_per_mol": {"ωB97M-V": 81.0, "PBE0-D3(BJ)": 67.9, "r²SCAN-D4": 63.0, "LC-ωPBE-D3(BJ)": 65.8, "CCSD(T)": 82.7, "ωB97M-V in C-PCM": 82.2}, "range_over_the_methods_kJ_per_mol": 19.7, "that_range_as_percent_of_ωB97M-V's_barrier": 24, "by_ωB97M-V_it_runs": "from intermediate 1 to saddle 2", "its_parts_by_ωB97M-V_kJ_per_mol": {"energy_in_a_vacuum": 105.4, "the_continuum": -11.3, "zero_point_energy": -14.9, "thermal_enthalpy": -1.8, "minus_T_times_entropy": 3.6}, "the_same_rise_by_the_structures'_B3LYP-D4_kJ_per_mol": 70.7}, "rates": [{"celsius": 25, "barrier_by_ωB97M-V_kJ_per_mol": 81.0, "log10_of_the_rate_per_second_with_1_mol_per_L_of_etchant": {"ωB97M-V": -1.4, "PBE0-D3(BJ)": 0.9, "r²SCAN-D4": 1.8, "LC-ωPBE-D3(BJ)": 1.3, "CCSD(T)": -1.7, "ωB97M-V in C-PCM": -1.6}}, {"celsius": 80, "barrier_by_ωB97M-V_kJ_per_mol": 81.4, "log10_of_the_rate_per_second_with_1_mol_per_L_of_etchant": {"ωB97M-V": 0.8, "PBE0-D3(BJ)": 2.8, "r²SCAN-D4": 3.5, "LC-ωPBE-D3(BJ)": 3.1, "CCSD(T)": 0.6, "ωB97M-V in C-PCM": 0.6}}], "net_reaction": {"about": "That bond's reaction with the neutral reagent, between separate molecules in the continuum with no explicit water, each at 1 mol/L but for water, which is pure. Against eight measured equilibria, ωB97M-V's net reactions are 28 kJ/mol (109%) too favourable for the four in which HF replaces a borate's OH, and 6 (47%) off on average for the rest. Against the NBS tables (Wagman et al., J. Phys. Chem. Ref. Data 11, Suppl. 2, 1982), ωB97M-V in SMD hydrates a lone HF 14 kJ/mol (43%) too weakly, and a water 4 kJ/mol (16%) too strongly, which by itself makes the side with HF too high.", "smiles": "F + [OH][Ga]([OH])(<-[OH2])[PH2] >> P + [OH][Ga]([OH])(<-[OH2])[F]", "free_energy_at_25_C_kJ_per_mol": {"ωB97M-V": -60.4, "PBE0-D3(BJ)": -49.2, "r²SCAN-D4": -60.1, "LC-ωPBE-D3(BJ)": -59.2, "CCSD(T)": -55.8, "ωB97M-V in C-PCM": -59.9}, "energy_without_thermal_terms_by_ωB97M-V_kJ_per_mol": -50.4}, "other_saddles_or_held_points": {"about": "These are the structures' own B3LYP-D4 energies, with no thermal terms, above the reactants' complex. None is on the paths above.", "list": [{"between": ["intermediate 2", "an intermediate with the bond whole, and no new group other than water on the metal"], "is_a_saddle": true, "energy_kJ_per_mol": 52.9, "changing_bonds_ang": ["Ga–F 2.47", "O–H 1.07", "F–H 1.35"]}, {"between": ["the reactants' complex", "an intermediate with the bond whole, and no new group other than water on the metal"], "is_a_saddle": true, "energy_kJ_per_mol": 66.7, "changing_bonds_ang": ["P–H 1.59", "F–H 1.56", "F–H 1.29"]}]}, "starts_in_the_search": 12533, "series": ["Ga(OH)₂(H₂O) bound to an element of group V, in which what changes is the group that leaves", "M(OH)₂(H₂O)–PH₂, in which what changes is the element M", "Ga(OH)₂(H₂O)–PH₂ with each etchant"], "structures_ang": {"the separate cluster": ["O -1.151 -0.376 1.801", "Ga -0.416 0.372 0.276", "O -0.012 2.095 0.812", "O 1.518 -0.405 0.326", "P -1.247 -0.120 -1.848", "H -1.547 -1.241 1.620", "H 0.282 2.644 0.070", "H 1.588 -1.322 0.006", "H 1.930 -0.399 1.209", "H -0.044 0.250 -2.509", "H -0.902 -1.498 -1.764"], "the reactants' complex": ["O -0.851 0.707 1.077", "Ga -0.131 -0.592 -0.239", "O -1.648 -1.096 -1.139", "O 0.576 0.909 -1.346", "P 1.564 -1.997 0.490", "F -0.113 2.788 0.063", "H -0.582 1.676 0.771", "H -1.616 -2.029 -1.399", "H 0.205 0.938 -2.244", "H 0.339 1.806 -0.874", "H 0.722 -2.646 1.436", "H 2.060 -1.044 1.422", "H -0.525 0.578 1.984"], "saddle 1": ["O 0.555 0.287 -1.811", "Ga -0.134 -0.070 0.013", "O -1.305 -1.468 -0.216", "O 1.519 -1.228 0.431", "P -0.009 1.643 1.572", "F -1.484 1.381 -1.538", "H 1.345 0.853 -1.841", "H -2.216 -1.151 -0.306", "H 1.637 -2.004 -0.146", "H 1.564 -1.562 1.344", "H -1.413 1.658 1.794", "H 0.261 0.758 2.654", "H -0.321 0.903 -1.952"], "intermediate 1": ["O -1.673 0.296 0.384", "Ga -0.035 1.109 0.028", "O 0.716 -0.322 -1.179", "O -1.288 -1.996 -0.991", "P 1.430 1.829 1.683", "F -0.410 2.329 -1.293", "H -1.851 0.243 1.334", "H 0.082 -1.109 -1.192", "H 1.591 -0.657 -0.917", "H -1.150 -2.776 -0.432", "H 2.548 1.832 0.803", "H 1.669 0.508 2.154", "H -1.630 -1.288 -0.383"], "saddle 2": ["O 2.408 0.332 -1.102", "Ga 0.937 0.802 -0.093", "O -0.540 0.998 -1.249", "O -2.273 -0.665 -0.305", "P 0.009 -0.713 1.468", "F 1.231 2.447 0.683", "H 3.177 0.144 -0.544", "H -1.691 -0.016 -0.847", "H -0.297 1.049 -2.185", "H -1.436 -0.890 0.628", "H 0.836 -1.840 1.612", "H -0.008 -0.168 2.765", "H -2.355 -1.480 -0.831"], "intermediate 2": ["O 0.841 1.124 2.307", "Ga 0.383 -0.679 -0.955", "O 1.762 -0.409 0.237", "O -0.041 -2.449 -1.175", "P -1.506 0.633 -0.199", "F 0.788 0.148 -2.538", "H 1.214 0.575 1.573", "H 2.132 -1.246 0.557", "H -0.755 -2.570 -1.819", "H -2.061 0.221 1.022", "H -1.245 1.999 -0.010", "H -2.598 0.621 -1.083", "H 1.088 2.033 2.082"], "saddle 3": ["O 1.058 -1.281 0.893", "Ga -0.562 -0.476 0.693", "O -1.686 -1.789 1.695", "O -1.231 -0.269 -0.990", "P 1.959 1.487 -1.266", "F -0.849 0.971 1.757", "H -1.972 0.356 -1.009", "H -1.611 -2.716 1.405", "H 1.727 -0.799 0.379", "H -2.638 -1.590 1.745", "H 3.076 2.333 -1.496", "H 1.018 2.546 -1.167", "H 1.710 1.228 -2.639"], "the products' complex": ["O 1.679 2.889 0.534", "Ga 0.780 1.479 -0.185", "O 0.190 0.334 1.332", "O 1.833 0.405 -1.212", "P -1.146 -2.231 -0.149", "F -0.821 1.900 -0.945", "H -0.747 -2.341 -1.503", "H -0.409 0.758 1.973", "H -0.263 -0.498 1.021", "H 1.329 -0.334 -1.587", "H -2.540 -2.309 -0.384", "H -0.961 -3.595 0.186", "H 1.076 3.543 0.919"]}, "run_times": ["search by a learned potential (OrbMol-v2) plus a model of solvation, 4 runs (11 to 13 atoms): 83 to 1,104 s each on 16 vCPUs (AMD EPYC).", "convergence of saddles, with the descents to their ends, by B3LYP-D4 in C-PCM water, in PySCF, 6 runs (13 atoms): 329 to 803 s each on 4 vCPUs (AMD EPYC, Intel Xeon).", "relaxation of the lowest candidates by B3LYP-D4 in C-PCM water, in PySCF, 8 runs (2 to 13 atoms): 12 to 297 s each on 4 vCPUs (AMD EPYC, Intel Xeon).", "vibrations by B3LYP-D4 in C-PCM water, in PySCF, 7 runs (13 atoms): 91 to 158 s each on 16 vCPUs (AMD EPYC, Intel Xeon).", "def2-TZVPD single points in PySCF, in four functionals in SMD water, and in ωB97M-V also in C-PCM and a vacuum, 14 runs (2 to 13 atoms): 11 to 227 s each on 4 vCPUs (AMD EPYC, Intel Xeon).", "vibrations by B3LYP-D4 in C-PCM water, in PySCF, 4 runs (2 to 11 atoms): 7 to 197 s each on 4 vCPUs (AMD EPYC).", "search by a learned potential (OrbMol-v2) plus a model of solvation, 3 runs (2 to 9 atoms): 11 to 130 s each on 4 vCPUs (AMD EPYC)."]}